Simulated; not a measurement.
{"formula": "SrMnO3", "space_group": "P6_3/mmc", "property": "electric field gradients and quadrupole couplings", "method": {"name": "r²SCAN+U (U = 1.7 eV on Mn)", "program": "dft", "known_error": "In our tests on 74 crystals, none a known magnet or with a U, 83 quadrupole couplings lay typically 10% from the measured ones, but small ones can be far off, and in four salts with nearly degenerate d orbitals Fe's Mössbauer splittings were mostly 1.6 to 3 times too large."}, "notes": ["The gradients are for atoms at rest. Vzz is the tensor's principal value of largest size. A coupling is the size of eQVzz/h, for the isotope's tabulated quadrupole moment Q (Stone, IAEA, INDC(NDS)-0833, 2021). A site's number counts its element's sites in the structure's order.", "The gradients are those of the magnetic state, whose order, uneven filling of the orbitals or slight distortion can give a site a gradient or an asymmetry that the structure's symmetry forbids. Where it makes a site's atoms differ, the largest is given. An NQR line leaves out the hyperfine field of that order, which would split it.", "The remaining notes are on the crystal's structure and ground state.", "In our tests on oxides, the gap in r²SCAN with a U missed measured ones by 0.5 eV on average, and was about as often too wide as too narrow.", "r²SCAN+U can choose the wrong magnetic order, or give one to a crystal that really has none."], "values": {"sites": {"Sr1": {"Vzz_1e21_V_per_m2": 0.49, "asymmetry": 0.0, "isotope": "87Sr", "quadrupole_coupling_size_MHz": 3.62, "highest_NQR_line_MHz": 0.603}, "Sr2": {"Vzz_1e21_V_per_m2": 2.6, "asymmetry": 0.0, "isotope": "87Sr", "quadrupole_coupling_size_MHz": 19.2, "highest_NQR_line_MHz": 3.19}, "Mn1": {"Vzz_1e21_V_per_m2": 0.22, "asymmetry": 0.0, "Vzz_axis": "along c", "isotope": "55Mn", "quadrupole_coupling_size_MHz": 1.78, "highest_NQR_line_MHz": 0.533}, "Mn2": {"Vzz_1e21_V_per_m2": -0.54, "asymmetry": 0.0, "Vzz_axis": "along c", "isotope": "55Mn", "quadrupole_coupling_size_MHz": 4.32, "highest_NQR_line_MHz": 1.3}, "O1": {"Vzz_1e21_V_per_m2": -8.9, "asymmetry": 0.07, "isotope": "17O", "quadrupole_coupling_size_MHz": 5.51, "highest_NQR_line_MHz": 1.65}, "O2": {"Vzz_1e21_V_per_m2": 10.9, "asymmetry": 0.04, "isotope": "17O", "quadrupole_coupling_size_MHz": 6.72, "highest_NQR_line_MHz": 2.02}}}, "structure": {"cell": {"a": 5.427, "c": 13.398}, "sites": [["Sr", "2b", 0, 0, 0.25], ["Sr", "4f", "1/3", "2/3", 0.0886], ["Mn", "2a", 0, 0, 0], ["Mn", "4f", "1/3", "2/3", 0.6565], ["O", "6h", 0.5145, 0.029, 0.25], ["O", "12k", 0.1647, 0.3294, 0.5811]], "relaxed_in": "r²SCAN+U (U = 1.7 eV on Mn)", "starting_structure": "a calculated one from the Materials Project"}, "ground_state": {"method": "r²SCAN+U", "program": "dft", "energy_above_hull_meV_per_atom": 7, "magnetic_order": "antiferromagnetic"}, "notes_on_the_results": {"notes": ["By Löwdin's projections, Mn1's d orbitals hold 4.97 electrons, and dxy + dx²−y² − (dxz + dyz)/2 − dz² is 0.00, with z along the axis of Vzz; Mn2's d orbitals hold 5.03 electrons, and dxy + dx²−y² − (dxz + dyz)/2 − dz² is 0.00, with z along the axis of Vzz. These counts move charge from anions to cations, so they compare only between sites with like neighbours, and to about 0.03 electron. A positive imbalance makes Vzz more positive, but uneven p orbitals, which aren't counted, often outweigh it.", "The remaining notes are on the crystal's structure and ground state.", "The crystal lies 7 meV per atom above another structure of this formula, one from the Materials Project in space group C222_1."]}, "run_times": {"this_property": ["r²SCAN+U single point with electric field gradients (30 atoms, 147 k-points, spin-polarised): 34 s on 16 vCPUs (AMD EPYC).", "r²SCAN+U single point (30 atoms, 147 k-points, spin-polarised): 36 s on 16 vCPUs (AMD EPYC).", "Together these used 19 vCPU-minutes."]}}